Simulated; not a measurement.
{"formula": "VOBr", "space_group": "Pmmn", "property": "magnetocrystalline anisotropy and orbital moments", "method": {"name": "r²SCAN with spin–orbit coupling, in the projected form, by second variation", "program": "dft", "known_error": "Our tests hardly cover such a crystal, and so don't give its error. r²SCAN has no unique form for spins that can tilt. On 60 random magnets with small cells, in the DFT code but with older PAW data and coarser k-meshes, the spin–orbit part in its multicollinear form, which we trust less, differed from the projected form's by a median of 21%, and had the other sign for 6. In the projected form, second variation came within 10% of self-consistent runs for 56 of the 58 of those that had both."}, "notes": ["In the calculated order, spins are opposed in half of the V–V pairs at 3.11 Å and in all at 3.42 Å. The real crystal's pattern can be another.", "Spin–orbit coupling is added to the collinear state by second variation. In r²SCAN the spin moments within atomic spheres are V ±1.50 μB. This calculation leaves out the U, so its moments and gap differ from the ground state's. Without spin–orbit coupling, and on a rough k-mesh, the gap is about 0.9 eV.", "The anisotropy is for 0 K, and includes the dipolar energy. We haven't tested the orbital moments against measurements.", "The remaining notes are on the crystal's structure and ground state.", "In our tests on oxides, the gap in r²SCAN with a U missed measured ones by 0.5 eV on average, and was about as often too wide as too narrow.", "r²SCAN+U+rVV10 can choose the wrong magnetic order, or give one to a crystal that really has none."], "caution": "Some of these results are doubtful; see the notes after them.", "values": {"anisotropy_constant_MJ_per_m3": 0.044, "anisotropy_energy_meV_per_magnetic_atom": 0.015, "easy_axis": "[1 0.95 0]", "hard_axis": "c", "direction_is_clear_of_the_known_error": false, "orbital_moments_μB": {"spins along [1 0.95 0]": {"V": -0.026}, "spins along [1 −0.87 0]": {"V": -0.026}}}, "structure": {"origin_choice": 2, "cell": {"a": 3.418, "b": 3.759, "c": 8.42}, "sites": [["V", "2a", 0.25, 0.25, 0.1069], ["O", "2b", 0.25, 0.75, 0.0401], ["Br", "2b", 0.25, 0.75, 0.6731]], "relaxed_in": "r²SCAN+U+rVV10 (U = 1 eV on V)", "starting_structure": "a measured one from the Crystallography Open Database"}, "ground_state": {"method": "r²SCAN+U+rVV10", "program": "dft", "energy_above_hull_meV_per_atom": 0, "magnetic_order": "antiferromagnetic"}, "notes_on_the_results": {"notes": ["These values may be far off, even in sign, since it is an insulator whose V has 2 of one spin's d orbitals, and none of the other's, over 80% full.", "The easiest direction comes out as [1 0.95 0]. Spins along [1 −0.87 0] cost 0.0149 meV per magnetic atom more, and along c, the hardest, 0.1456. The barrier between the first two is K = 0.044 MJ/m³. K is less than semilocal functionals usually miss by in an insulator, so which direction is easier isn't settled. The order has less symmetry than the crystal, and these directions are for one of its domains.", "In meV per magnetic atom, the energy along [1 −0.87 0] less that along [1 0.95 0] is made of −0.0064 from spin–orbit coupling in second variation and +0.0213 from the dipolar fields between the atoms (without a sample's shape). Half the change in each element's spin–orbit energy is V −0.0038, O +0.0006, Br −0.0032. That splits what two elements cause together equally between them, and would add up to the first part if second order were exact.", "Orbital moments are means over a site's atoms, projected on orthogonalised (Löwdin) atomic orbitals, in second variation, and positive where parallel to the atom's spin.", "The dipolar part is summed over the spin density of the run without spin–orbit coupling. It leaves out each atom's field on itself, taking an atom to be all the points that lie nearest to it. With touching spheres as the atoms, it would be +0.0208 meV per magnetic atom, in place of +0.0213.", "In its projected form, r²SCAN sees the spin density only along the direction that is being tested, so a tilt of the spins away from that direction has no exchange field.", "The finest k-mesh has 512 points, with a smearing of 0.05 eV. The directions are compared by their free energies at that smearing. The PAW data and the cutoff, of 594 eV, are the defaults of the DFT code.", "The remaining notes are on the crystal's structure and ground state.", "In its magnetic order, a distortion strains the crystal by up to 0.4%, which is averaged out in the structure that is given."]}, "run_times": {"this_property": ["r²SCAN single point, 2 runs (12 atoms, spin-polarised): 24 s (48 k-points) and 26 s (64 k-points) on 4 vCPUs (Intel Xeon).", "NumPy and SciPy, dipolar sum over the spin density: 11 s on 4 vCPUs (Intel Xeon).", "r²SCAN single point with force-theorem magnetic anisotropy, continued from the converged state, 2 runs (12 atoms, 64 k-points, spin-polarised): 2.0 min and 5.7 min (512-point k-mesh for the non-self-consistent bands) on 4 vCPUs (Intel Xeon).", "Together these used 35 vCPU-minutes."]}}